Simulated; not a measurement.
{"formula": "Zn4ZrTiO8", "space_group": "C2/m", "property": "effective masses", "method": {"name": "r²SCAN without spin–orbit coupling or phonons, as the bare bands' conductivity masses, averaged over each edge's carriers at 300 K", "program": "The DFT code and BoltzTraP2 26.3.1", "known_error": "In our tests against HSE06 with spin–orbit coupling, r²SCAN's mean masses were 8% off for the electrons of 12 semiconductors and 13% off for the holes of nine, which were mostly too light."}, "notes": ["A carrier's mass is the harmonic mean over directions.", "The distance to the next band is the least at one k-point, among the states within 0.1 eV of the edge.", "Coordinates of k are in the reciprocal axes of the conventional cell.", "The remaining notes are on the crystal's structure and ground state.", "The gap in r²SCAN is typically 20 to 30% too narrow, by our tests."], "structure": {"cell": {"a": 10.614, "b": 5.94, "c": 6.145, "beta": 125.16}, "sites": [["Zn", "4e", 0.25, 0.25, 0], ["Zn", "4i", 0.3607, 0, 0.6056], ["Zr", "2a", 0, 0, 0], ["Ti", "2c", 0, 0, 0.5], ["O", "4i", 0.226, 0, 0.7355], ["O", "4i", 0.2385, 0, 0.2164], ["O", "8j", 0.0028, 0.2282, 0.2642]], "relaxed_in": "r²SCAN", "starting_structure": "a calculated one from the Materials Project"}, "values": {"electron_mass_mₑ": 1.2, "electron_masses_by_direction_mₑ": {"along b": 0.85, "at 8° from [10−1]": 1.2, "at 27° from [101]": 1.9}, "electron_density_of_states_mass_mₑ": 1.1, "effective_density_of_conduction_states_at_300_K_per_cm3": 3e+19, "conduction_bottom_at": "Γ", "distance_to_the_next_conduction_band_eV": 0.51, "hole_mass_mₑ": 1.5, "hole_masses_by_direction_mₑ": {"along b": 0.83, "at 20° from the normal to the bc plane": 1.8, "at 20° from c": 5.4}, "hole_density_of_states_mass_mₑ": 1.9, "effective_density_of_valence_states_at_300_K_per_cm3": 6.4e+19, "valence_top_at": "zone-boundary point k = (1, 0, 0)", "distance_to_the_next_valence_band_eV": 0.16}, "ground_state": {"method": "r²SCAN", "program": "dft", "energy_above_hull_meV_per_atom": 76, "magnetic_order": "none"}, "run_times": {"this_property": ["r²SCAN single point with band energies, 5 runs (14 atoms, 4×4×4 k-mesh): from 9 s (bands at 100 k-points) to 15 s (bands at 320 k-points) on 16 vCPUs (AMD EPYC), summing to 51 s.", "BoltzTraP2, band interpolation and Boltzmann transport (14 atoms, 3 bands, 607 irreducible k-points): 8 s on 4 vCPUs (AMD EPYC).", "Together these used 14 vCPU-minutes."]}}